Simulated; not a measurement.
{"formula": "K2SnTeO6", "space_group": "R3", "property": "Mössbauer parameters", "of": {"nucleus": "119Sn"}, "method": {"name": "r²SCAN", "program": "dft", "known_error": "In our tests its isomer shifts missed 27 measured ones by 0.12 mm/s on average, and its splittings were typically a quarter off, and too large for tin(II)."}, "notes": ["The parameters are for atoms at rest. Velocities are for the γ ray of 23.87 keV. The splitting has the sign of eQVzz, for the excited level's tabulated quadrupole moment Q of −132 mb (Stone, IAEA, INDC(NDS)-0833, 2021).", "The isomer shift is against CaSnO₃ or SnO₂, from the density at the nucleus by a straight line that is fitted to the measured shifts of 27 sites. How well it ranks similar crystals hasn't been tested.", "Spin–orbit coupling is left out, which can move the gradients at and beside Sn and Te. In our tests it moved some heavy elements' by next to nothing, and Bi's in Bi₂Se₃ by over half.", "The remaining notes are on the crystal's structure and ground state.", "The gap in r²SCAN is typically 20 to 30% too narrow, by our tests."], "caution": "The crystal's structure or ground state is in some doubt; see the notes after the results.", "values": {"sites": {"Sn": {"isomer_shift_mm_per_s": 0.18, "quadrupole_splitting_mm_per_s": -0.36, "Vzz_1e21_V_per_m2": 4.37, "asymmetry": 0, "Vzz_axis": "along c"}}}, "structure": {"cell": {"a": 5.428, "c": 18.218}, "sites": [["K", "3a", 0, 0, 0], ["K", "3a", 0, 0, 0.2832], ["Sn", "3a", 0, 0, 0.4773], ["Te", "3a", 0, 0, 0.8046], ["O", "9b", 0.0699, 0.3572, 0.5355], ["O", "9b", 0.072, 0.7258, 0.4113]], "relaxed_in": "r²SCAN", "starting_structure": "a guess, made by putting other elements into another crystal's structure, and relaxing or resizing it with learned potentials"}, "ground_state": {"method": "r²SCAN", "program": "dft", "energy_above_hull_meV_per_atom": 6, "magnetic_order": "none"}, "notes_on_the_results": {"notes": ["By Löwdin's projections, Sn's valence shell holds 0.84 s and 1.47 p electrons, of which the p orbital along the axis of Vzz holds 0.49 electrons, and the two across it 0.49 each on average. These counts move charge from anions to cations, so they compare only between sites with like neighbours, and to about 0.03 electron. In our tests an imbalance of under 0.2 electron followed the gradient poorly. In a few test crystals an s electron was worth about +3.6 mm/s of shift, and a p electron −0.4.", "The remaining notes are on the crystal's structure and ground state.", "The crystal lies 6 meV per atom above another structure of this formula, one from our own calculations in space group P-31c."]}, "run_times": {"this_property": ["r²SCAN single point with electric field gradients (10 atoms, 245 k-points): 26 s on 4 vCPUs (Intel Xeon).", "r²SCAN single point (10 atoms, 245 k-points): 35 s on 4 vCPUs (Intel Xeon).", "Together these used 4.1 vCPU-minutes."]}}